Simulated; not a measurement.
{"formula": "ZnO", "space_group": "F-43m", "property": "infrared spectrum", "method": {"name": "r²SCAN, from the harmonic vibrations at Γ and the Born charges", "program": "dft", "known_error": "In our tests of r²SCAN on 200 measured infrared and Raman lines of 41 crystals, half of the frequencies were within 1.6% and nine in ten within 7%, soft ones worst, but no intensity was compared with a measurement."}, "notes": ["By symmetry, the optical modes are T2, seen in both Raman and infrared spectra.", "The lines are at their harmonic, transverse frequencies. Stability away from Γ wasn't calculated. Intensities are areas, averaged over directions and for a mole of the formula as it's written. A relative one has the largest as 100. Only the main shares of the kinetic energy are given.", "The remaining notes are on the crystal's structure and ground state.", "A real form can lie above another if it is made at high pressure or temperature. DFT can also misrank two forms, as r²SCAN puts rutile above anatase, and hcp Co above bcc.", "The gap of an oxide of Zn, Cd, In or tetravalent Sn in r²SCAN is often half the real one."], "caution": "The crystal's structure or ground state is in some doubt; see the notes after the results.", "structure": {"cell": {"a": 4.553}, "sites": [["Zn", "4a", 0, 0, 0], ["O", "4c", 0.25, 0.25, 0.25]], "relaxed_in": "r²SCAN", "starting_structure": "a calculated one from the Materials Project"}, "values": {"infrared_active_lines": 1, "strongest_line_cm-1": 390, "its_intensity_km_per_mol": 1015, "total_intensity_km_per_mol": 1015, "highest_polar_longitudinal_frequency_cm-1": 559, "lines": [{"frequency_cm-1": 390, "symmetry": "T2", "relative_intensity": 100, "raman_active": true, "kinetic_energy": "O 80%, Zn 20%"}]}, "measured": ["Measured on ZnO (P63mc): zone-centre LO phonon 575 cm⁻¹ (A1, approximate, 0.2-0.8 at.% Mn-implanted, annealed at 700 °C, Raman scattering).", "Measured on ZnO (wurtzite, P63mc): zone-centre LO phonon 583 cm⁻¹ (E1 (E perpendicular to c)).", "Measured on ZnO (wurtzite, P63mc): zone-centre LO phonon 574 cm⁻¹ (A1, bulk, Raman)."], "ground_state": {"method": "r²SCAN", "program": "dft", "energy_above_hull_meV_per_atom": 9, "magnetic_order": "none"}, "notes_on_the_results": {"notes": ["The Born charges, as means over directions and each element's atoms, are 2.11 for Zn and −2.11 for O. A flat surface's strongest phonon polariton, at which the permittivity is −1, lies at 533 cm⁻¹.", "The remaining notes are on the crystal's structure and ground state.", "The crystal lies 9 meV per atom above another structure of this formula, a measured one (COD 2300450) in space group P6_3mc."]}, "run_times": {"this_property": ["r²SCAN DFPT Γ-point phonons, permittivity and Born charges with their ground state (2 atoms, 10×10×10 k-mesh, 10×10×10 k-mesh for the field's response in a reduced basis): 17 s on 4 vCPUs (AMD EPYC)."]}}